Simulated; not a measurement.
{"material": "amorphous Ga₀.₉Hf₀.₁O₁.₅₅ on InP", "family": "amorphous insulators on silicon, germanium and other cubic channels", "design": {"channel": "InP", "host": "Ga", "guest": "Hf", "share": 0.1, "nitrogen": 0}, "what": "one cell of amorphous Ga₀.₉Hf₀.₁O₁.₅₅", "formula": "Ga42Hf5O73", "method": "Quenched from the melt with the learned potential PET-MAD, which also gave the vibrations, and relaxed with its cell in r²SCAN (our DFT code). The gap with vibrations is from one snapshot, so its difference from the gap at rest is noisy. A gap is at Γ. It passes over one filled level for every 20 anions, and up to as many empty ones that are spread over fewer than ten atoms. The optical permittivity is from r²SCAN in VASP.", "check_against_measurements": {"summary": "This method failed its check, against internal photoemission from one group on 12 channels and photoemission from seven groups on silicon. Between channels, a change in the insulator's conduction edge over the channel's valence edge was 0.68 eV off (root mean square), where 0.5 was allowed and predicting no change gives 0.70. A change of insulator was 0.69 eV off for electrons, against 0.64, and 0.87 for holes, against 0.92. Without silica, both were about twice as far off as predicting no change. Against internal photoemission, the conduction edges of insulators other than silica lay 0.5 eV too low on silicon, on average, and 0.5 eV too high on germanium. Barriers for holes were 0.7 eV too high on average, and Al₂O₃'s and HfO₂'s on silicon 0.9 to 2.3 eV too high. Nine of the alloy channels weren't compared, SiGe among them. The channel's gap, which the barrier for electrons subtracts, is unchecked, as are the density, the permittivity and the bonds.", "properties": {}}, "caveats": ["By our own rule, a cell is partly crystallised if its cations' strongest Bragg peak is over half a perfect crystal's. Glassy ones have 0.15 to 0.4 of it, and some lie between.", "The hybrid's gaps of these glasses can miss those of real films by about 2 eV either way. Silica's is 9.9 eV against a measured 8.9 (Afanas'ev and Stesmans, 2000)."], "quench_ps": 13.8, "partly_crystallised": false, "density_g_cm3": 5.732, "optical_permittivity_zz": 3.691, "gap_ev": {"r2scan": 2.591, "hse06": 3.708, "dielectric_dependent_pbe0": 4.652, "dielectric_dependent_pbe0_with_vibrations": 4.525}, "cations": {"Ga": {"anions_around": 4.548, "median_bond_angstrom": 1.891}, "Hf": {"anions_around": 6.2, "median_bond_angstrom": 2.089}}, "largest_force_left_ev_angstrom": 0.051, "structure_from_learned_potential": {"lattice_angstrom": [[11.335, 0.0, 0.0], [0.0, 11.335, 0.0], [0.0, 0.0, 11.335]], "sites_fractional": [["O", 0.3585, 0.1818, 0.1328], ["O", 0.4373, 0.4206, 0.2576], ["O", 0.5363, 0.0881, 0.9422], ["O", 0.5123, 0.9808, 0.7542], ["O", 0.9477, 0.1642, 0.3533], ["O", 0.3442, 0.8633, 0.9018], ["O", 0.7827, 0.1218, 0.0605], ["Ga", 0.5772, 0.6696, 0.8174], ["O", 0.6342, 0.5441, 0.428], ["O", 0.9574, 0.863, 0.412], ["O", 0.5672, 0.5261, 0.9237], ["O", 0.3701, 0.1832, 0.3943], ["O", 0.9973, 0.7245, 0.1769], ["O", 0.5387, 0.1877, 0.6236], ["Ga", 0.2561, 0.4722, 0.6487], ["O", 0.8001, 0.4135, 0.0528], ["Ga", 0.554, 0.9578, 0.2438], ["Ga", 0.1899, 0.8811, 0.5265], ["Hf", 0.184, 0.2468, 0.0495], ["Hf", 0.353, 0.7807, 0.2957], ["O", 0.1786, 0.6196, 0.9939], ["Ga", 0.9168, 0.5266, 0.4426], ["Ga", 0.9475, 0.3793, 0.9572], ["Ga", 0.0187, 0.6146, 0.027], ["Ga", 0.019, 0.0736, 0.7249], ["Hf", 0.9054, 0.8142, 0.5852], ["Ga", 0.2355, 0.1678, 0.7753], ["O", 0.0586, 0.6081, 0.4125], ["O", 0.2533, 0.8479, 0.1477], ["Ga", 0.0151, 0.024, 0.3998], ["Ga", 0.2626, 0.7639, 0.0081], ["Ga", 0.4858, 0.444, 0.8063], ["O", 0.835, 0.5799, 0.3018], ["O", 0.5923, 0.7894, 0.9203], ["Hf", 0.2456, 0.0258, 0.1983], ["Hf", 0.6725, 0.6659, 0.2957], ["Ga", 0.9971, 0.0662, 0.1067], ["O", 0.0853, 0.223, 0.7222], ["O", 0.5618, 0.3122, 0.4335], ["O", 0.3141, 0.1193, 0.6415], ["Ga", 0.2266, 0.4773, 0.9326], ["O", 0.3302, 0.3418, 0.5849], ["Ga", 0.496, 0.9309, 0.9175], ["O", 0.8387, 0.6437, 0.5429], ["O", 0.7372, 0.155, 0.4885], ["Ga", 0.6761, 0.5816, 0.5892], ["O", 0.4337, 0.6549, 0.7489], ["O", 0.9507, 0.3903, 0.3293], ["O", 0.8741, 0.2843, 0.8509], ["Ga", 0.9677, 0.8707, 0.898], ["Ga", 0.0269, 0.3388, 0.6188], ["O", 0.0984, 0.4773, 0.6431], ["Ga", 0.8209, 0.1452, 0.9034], ["Ga", 0.4217, 0.0005, 0.6258], ["O", 0.2135, 0.3965, 0.3435], ["O", 0.166, 0.0315, 0.4694], ["O", 0.7387, 0.3185, 0.2782], ["O", 0.165, 0.0642, 0.0457], ["Ga", 0.0784, 0.2902, 0.3376], ["O", 0.1211, 0.8135, 0.8964], ["O", 0.6328, 0.5205, 0.1869], ["Ga", 0.5681, 0.1439, 0.7816], ["Ga", 0.5948, 0.4178, 0.3156], ["O", 0.7453, 0.9038, 0.5738], ["O", 0.2755, 0.6171, 0.2655], ["O", 0.8987, 0.7217, 0.972], ["O", 0.8939, 0.7923, 0.7633], ["Ga", 0.4149, 0.7006, 0.5944], ["Ga", 0.0482, 0.7515, 0.3263], ["O", 0.8837, 0.3808, 0.5376], ["O", 0.718, 0.6097, 0.7549], ["O", 0.1626, 0.0206, 0.7785], ["O", 0.0042, 0.2242, 0.0731], ["O", 0.7156, 0.7414, 0.1367], ["Ga", 0.546, 0.7438, 0.0764], ["O", 0.1154, 0.3611, 0.9267], ["O", 0.3012, 0.2123, 0.9104], ["Ga", 0.224, 0.873, 0.7859], ["O", 0.9248, 0.9305, 0.0538], ["Ga", 0.5726, 0.1478, 0.4416], ["O", 0.3146, 0.8636, 0.6397], ["O", 0.516, 0.291, 0.8501], ["Ga", 0.2129, 0.5466, 0.3999], ["O", 0.5588, 0.4621, 0.6561], ["O", 0.3006, 0.5876, 0.5391], ["O", 0.7279, 0.1073, 0.7659], ["Ga", 0.257, 0.1951, 0.509], ["O", 0.1803, 0.2109, 0.2371], ["Ga", 0.8342, 0.2679, 0.4126], ["O", 0.3935, 0.9579, 0.2856], ["O", 0.5219, 0.9977, 0.4974], ["Ga", 0.6901, 0.2018, 0.162], ["O", 0.5225, 0.905, 0.0944], ["Ga", 0.8604, 0.6425, 0.8244], ["O", 0.6498, 0.8481, 0.3394], ["O", 0.5045, 0.7013, 0.2379], ["O", 0.32, 0.4609, 0.8008], ["O", 0.9337, 0.0287, 0.8544], ["O", 0.6101, 0.106, 0.2754], ["O", 0.9345, 0.0256, 0.5965], ["O", 0.3012, 0.4114, 0.0645], ["Ga", 0.863, 0.7959, 0.1153], ["Ga", 0.6428, 0.4411, 0.0414], ["Ga", 0.7721, 0.0608, 0.6155], ["Ga", 0.4541, 0.218, 0.9968], ["O", 0.577, 0.2965, 0.0847], ["Ga", 0.8702, 0.4528, 0.1975], ["O", 0.3998, 0.6586, 0.0478], ["O", 0.1075, 0.2584, 0.4969], ["Ga", 0.4925, 0.336, 0.5773], ["O", 0.4275, 0.7844, 0.455], ["O", 0.0793, 0.8268, 0.628], ["O", 0.5884, 0.7218, 0.5906], ["Ga", 0.3369, 0.2905, 0.2763], ["Ga", 0.3662, 0.5332, 0.1563], ["O", 0.1941, 0.8014, 0.3846], ["O", 0.0048, 0.4742, 0.105], ["Ga", 0.604, 0.8555, 0.4966], ["O", 0.961, 0.5325, 0.8784], ["O", 0.071, 0.9988, 0.2436]]}, "structure_after_r2scan": {"lattice_angstrom": [[11.313, 0.256, -0.328], [0.256, 11.359, -0.087], [-0.328, -0.087, 11.263]], "sites_fractional": [["O", 0.3547, 0.2274, 0.1273], ["O", 0.448, 0.425, 0.2572], ["O", 0.5291, 0.1113, 0.9494], ["O", 0.4975, 0.9967, 0.762], ["O", 0.9357, 0.1631, 0.359], ["O", 0.3406, 0.8671, 0.8973], ["O", 0.7821, 0.127, 0.0701], ["Ga", 0.5924, 0.68, 0.8134], ["O", 0.6447, 0.5559, 0.433], ["O", 0.9526, 0.8513, 0.4187], ["O", 0.5835, 0.5399, 0.9228], ["O", 0.3899, 0.19, 0.3967], ["O", 0.9951, 0.7254, 0.1733], ["O", 0.5334, 0.1939, 0.6237], ["Ga", 0.238, 0.4864, 0.6328], ["O", 0.8163, 0.4279, 0.0618], ["Ga", 0.5356, 0.9604, 0.2507], ["Ga", 0.1878, 0.8728, 0.5196], ["Hf", 0.1844, 0.201, 0.0557], ["Hf", 0.3573, 0.7649, 0.2915], ["O", 0.189, 0.6139, 0.9993], ["Ga", 0.9424, 0.5207, 0.4562], ["Ga", 0.9576, 0.3791, 0.9659], ["Ga", 0.0339, 0.6153, 0.0365], ["Ga", 0.0139, 0.0799, 0.7262], ["Hf", 0.9091, 0.8047, 0.5889], ["Ga", 0.2349, 0.1632, 0.766], ["O", 0.0725, 0.6012, 0.3996], ["O", 0.2394, 0.8245, 0.1521], ["Ga", 0.991, 0.0161, 0.4083], ["Ga", 0.2643, 0.7659, 0.0016], ["Ga", 0.467, 0.4771, 0.8133], ["O", 0.8481, 0.5893, 0.3104], ["O", 0.5927, 0.8043, 0.9154], ["Hf", 0.2006, 0.9878, 0.2321], ["Hf", 0.6816, 0.6696, 0.2969], ["Ga", 0.9397, 0.0711, 0.1207], ["O", 0.0774, 0.2288, 0.7266], ["O", 0.5722, 0.3245, 0.4464], ["O", 0.3063, 0.1231, 0.6283], ["Ga", 0.2237, 0.467, 0.9312], ["O", 0.3364, 0.3607, 0.5814], ["Ga", 0.4853, 0.9509, 0.9236], ["O", 0.8584, 0.6393, 0.5509], ["O", 0.7275, 0.1418, 0.4898], ["Ga", 0.6764, 0.5785, 0.5972], ["O", 0.4384, 0.6465, 0.7567], ["O", 0.9629, 0.3914, 0.3338], ["O", 0.8677, 0.2894, 0.8625], ["Ga", 0.9691, 0.8735, 0.899], ["Ga", 0.0239, 0.3273, 0.6065], ["O", 0.0781, 0.4756, 0.5999], ["Ga", 0.8191, 0.1503, 0.9041], ["Ga", 0.4139, 0.9976, 0.6226], ["O", 0.2222, 0.3789, 0.3403], ["O", 0.1547, 0.012, 0.4419], ["O", 0.7302, 0.3102, 0.2851], ["O", 0.178, 0.0304, 0.0637], ["Ga", 0.0753, 0.2704, 0.3333], ["O", 0.123, 0.8132, 0.8951], ["O", 0.6369, 0.5232, 0.1924], ["Ga", 0.556, 0.1553, 0.7872], ["Ga", 0.6031, 0.4233, 0.3239], ["O", 0.7465, 0.8946, 0.5816], ["O", 0.2904, 0.6023, 0.2522], ["O", 0.9038, 0.7098, 0.9694], ["O", 0.9053, 0.7888, 0.7652], ["Ga", 0.4144, 0.6974, 0.599], ["Ga", 0.0428, 0.7446, 0.3265], ["O", 0.8748, 0.3679, 0.5363], ["O", 0.7333, 0.6075, 0.7572], ["O", 0.1626, 0.0199, 0.7649], ["O", 0.0023, 0.2078, 0.0753], ["O", 0.7146, 0.7418, 0.1356], ["Ga", 0.5491, 0.7539, 0.067], ["O", 0.126, 0.3475, 0.9549], ["O", 0.2961, 0.1939, 0.9099], ["Ga", 0.2156, 0.8669, 0.7766], ["O", 0.9013, 0.9279, 0.0389], ["Ga", 0.559, 0.1541, 0.4483], ["O", 0.3197, 0.8592, 0.6335], ["O", 0.4939, 0.3122, 0.8342], ["Ga", 0.2239, 0.5364, 0.3786], ["O", 0.563, 0.4763, 0.662], ["O", 0.2957, 0.5939, 0.5309], ["O", 0.7187, 0.1089, 0.7707], ["Ga", 0.2786, 0.2271, 0.5048], ["O", 0.177, 0.176, 0.2468], ["Ga", 0.8161, 0.2575, 0.4222], ["O", 0.3783, 0.948, 0.2907], ["O", 0.5188, 0.9957, 0.5044], ["Ga", 0.6727, 0.2001, 0.1671], ["O", 0.5152, 0.9141, 0.0942], ["Ga", 0.8801, 0.6346, 0.8207], ["O", 0.6446, 0.8482, 0.3473], ["O", 0.511, 0.7063, 0.231], ["O", 0.2921, 0.4781, 0.7875], ["O", 0.9361, 0.0341, 0.853], ["O", 0.5933, 0.1084, 0.2744], ["O", 0.93, 0.0276, 0.5933], ["O", 0.3704, 0.4308, 0.011], ["Ga", 0.8564, 0.7921, 0.1024], ["Ga", 0.6564, 0.4495, 0.0428], ["Ga", 0.7629, 0.0529, 0.6219], ["Ga", 0.443, 0.2606, 0.9882], ["O", 0.5882, 0.3082, 0.0722], ["Ga", 0.8948, 0.471, 0.2034], ["O", 0.4089, 0.67, 0.0383], ["O", 0.1171, 0.2484, 0.4944], ["Ga", 0.5033, 0.349, 0.5889], ["O", 0.4371, 0.7695, 0.4555], ["O", 0.0932, 0.8203, 0.6325], ["O", 0.5887, 0.7266, 0.6171], ["Ga", 0.3534, 0.2966, 0.2745], ["Ga", 0.396, 0.5368, 0.1378], ["O", 0.1939, 0.7969, 0.373], ["O", 0.0249, 0.478, 0.1153], ["Ga", 0.597, 0.8485, 0.5038], ["O", 0.9845, 0.5212, 0.876], ["O", 0.0181, 0.9832, 0.2413]]}, "run_times": ["r²SCAN and HSE06 on the channel's crystal in our DFT code (8 atoms): 28 s on 16 vCPUs (AMD EPYC).", "melt, quench and vibrations of the glass with PET-MAD, 6 runs (120 atoms): 2,593 to 2,874 s each on 4 vCPUs (AMD EPYC).", "r²SCAN relaxation of the glass in our DFT code, 6 runs (120 atoms): 208 to 909 s each on 16 vCPUs (AMD EPYC, Intel Xeon).", "levels of the glass in our DFT code, once with HSE06 and twice with dielectric-dependent PBE0, 6 runs (120 atoms): 415 to 1,217 s each on 16 vCPUs (AMD EPYC, Intel Xeon).", "melt and quench of the insulator on the channel with PET-MAD, 10 runs (263 atoms): 613 to 1,457 s each on 16 vCPUs (AMD EPYC, Intel Xeon).", "r²SCAN relaxation of the stack in our DFT code, 10 runs (263 atoms): 248 to 883 s each on 16 vCPUs (AMD EPYC, Intel Xeon)."]}